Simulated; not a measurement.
{"fragment": "SiCl4", "formula": "SiCl4", "covered_by": "Si*, 20 in the cell, or 12.6 a nm²", "face": "MnP-type RhSi(011)", "about": "Part of a network of reactions for the thermal atomic layer deposition of RhSi on itself. The slab was cut from the crystal at rev-vdW-DF2's lattice (a = 5.570, b = 3.107, c = 6.393 Å), and is 7.0 Å thick, with its lowest 50% of atoms held and Si outermost. In rev-vdW-DF2 it had the lowest surface energy of 38 endings of 9 low-index faces that aren't polar, each in its smallest cell, at chemical potentials midway between those of the film's equilibria with its two neighbouring solids. In rev-vdW-DF2's tests of this slab with Cl, CO and an adatom, a finer k-mesh than the energies' moved an energy of adsorption by up to 0.02 eV (1.2%), and more held layers by 0.05 eV (3.8%), where the percentages are of those energies' mean size. The film is taken to be this form of the crystal, though it may grow in another, or be amorphous.", "method": "Plane-wave PAW DFT in our DFT code. rev-vdW-DF2 made the structures and vibrations, from starts that learned potentials proposed, and r²SCAN+rVV10, optB88-vdW and RPBE are single points on those structures. optB88-vdW is close kin to rev-vdW-DF2, so their agreement shows little. RPBE has no dispersion, so it binds large fragments too weakly, to the slab and to each other. A star marks what is adsorbed. Energies are electronic, with no zero-point energy unless they say so. PET-MAD ran with D3 dispersion. The slab is Rh48Si48, with its lowest 48 atoms held, in a cell of 1.58 nm² by 27.5 Å, with a dipole correction. Its k-mesh is 2×2 shifted for structures and 2×2 shifted for energies, which are extrapolated from a Gaussian smearing of 0.2 eV. Each energy had a search for lower electronic states. rev-vdW-DF2's also tested for a magnet, and the other methods have spin only where it found one. In a bond or a structure the slab's atoms are marked (s) and the layer's (l), and z is from the slab's highest atom under the layer alone. Atoms count as bonded within 1.22 times the sum of their covalent radii plus 0.1 Å, and hollows of different stacking aren't told apart. Wavenumbers are with the slab held still, so by the reduced mass the stretch of a bond to one of its atoms is too low, by up to about half where that atom is much the lighter. The layer is held still too, so the stretch of a heavy atom's bond to one of its light atoms can be several times too low. The layer serves as the surface. Its atoms stay near their places in the lowest arrangement found in which all touch the slab, and none of the slab's moves by over about 1.8 Å. Each energy is taken against that layer alone. Whatever the equation names is added to the whole layer. Whether such a layer would form, or last at a process's temperature, isn't tested here.", "the_layer_alone_in_rev-vdW-DF2": {"copies_by_their_bonds": {"Si to 2 Rh and 1 Si": 8, "Si to 1 Rh and 1 Si": 7, "Si to 1 Si": 3, "Si to 2 Rh": 1, "Si to 1 Rh and 2 Si": 1}, "contacts_of_bonding_length_between_copies": {"Si–Si": 27}}, "known_errors": ["Against 9 binding energies of H, O and small molecules on Ru, Rh and Ir, derived from measurements, the mean absolute error was 0.33 eV (29% of the mean size) in rev-vdW-DF2, 0.49 (43%) in r²SCAN+rVV10, 0.33 (29%) in optB88-vdW and 0.29 (25%) in RPBE. In rev-vdW-DF2, all of them were too strong. RPBE's error is mostly that of NH₃ and two alkanes, which it binds too weakly or not at all. In rev-vdW-DF2, 7 differences between them of over 0.2 eV (0.61 on average) were 25% off, and 100% had the right sign. So rev-vdW-DF2 missed our pass mark (0.2 eV and 25%, with differences under 50% off and 85% right in sign). Trends between faces are barely tested. No measured case had a halogen, a precursor or a large ligand, or was on Mo or a compound.", "That check is of clean faces. Among spectators only two values were checked, water's binding among O on Ru and CO's barrier to burning among O on Rh (with 0.44 of a layer, against the measured 0.5), and the mean absolute error was 0.18 eV (20% of the mean size) in rev-vdW-DF2, 0.33 (37%) in r²SCAN+rVV10, 0.18 (21%) in optB88-vdW and 0.27 (30%) in RPBE. These are too few for a pass.", "A lower arrangement may exist. A fragment that is no step's reactant has seldom had such a start.", "Of 161 random states and tops on covered faces, a search twice as long from another seed found one lower by over 0.1 eV for 29 (18%), by 1.12 eV at most, and only a higher one for 25. It found one for 1 of the 2 that had none.", "In 14 random cases with no spin in the narrower cells, VASP's r²SCAN+rVV10 gave the saddles' heights over their two ends within 0.008 eV of this program's on average (1.0% of their mean size), and 0.04 eV at worst."], "search": "The learned potential PET-MAD relaxed 112 starts, and then 96 changes to the lowest. The starts brought the free molecule down onto the layer, so a lower form may lie behind a barrier. Another learned potential relaxed the lowest again, with more starts. DFT relaxed 5 of the proposed structures.", "reaction": "SiCl4(g) → SiCl4*", "its_energy_eV": {"covered": {"rev-vdW-DF2": -0.45, "r²SCAN+rVV10": -0.46, "optB88-vdW": -0.57, "RPBE": 0.26, "range": "0.83 eV, 191% of their mean size (0.12 eV without RPBE)", "signs": "differ, but only by RPBE's"}, "clean": {"rev-vdW-DF2": -0.43, "r²SCAN+rVV10": -0.51, "optB88-vdW": -0.56, "RPBE": 0.28}}, "rise_from_the_clean_face_eV": {"rev-vdW-DF2": -0.01, "r²SCAN+rVV10": 0.05, "optB88-vdW": -0.01, "RPBE": -0.02, "range": "0.07 eV, of values near zero (0.06 eV without RPBE)", "signs": "too near zero to tell"}, "in_rev-vdW-DF2": {"bonded": "no bond to the slab", "bonded_on_the_clean_face": "no bond to the slab", "bonds_to_the_slab_Å": "none, and the nearest contact is 3.83 Å", "own_bonds_Å": {"Cl1–Si2": 2.03, "Si2–Cl3": 2.04, "Si2–Cl4": 2.04, "Si2–Cl5": 2.04}, "bader_charge_e": -0.05, "bader_charges_e": {"Cl1": -0.71, "Si2": 2.86, "Cl3": -0.74, "Cl4": -0.73, "Cl5": -0.72}, "work_function_eV": {"the_layer_alone": 4.66, "with_it": 4.59}, "wavenumbers_cm-1": "10 20 21 35 37 40 139 141 205 207 207 394 574 581 593", "structure_Å": "Cl1 0.00 0.00 7.35; Si2 -0.45 -0.25 5.38; Cl3 1.01 -1.36 4.49; Cl4 -0.56 1.57 4.48; Cl5 -2.23 -1.23 5.20"}, "run_times": ["a search for a fragment's layers with the learned potential PET-MAD (132 atoms): 6,828 s on 16 vCPUs (AMD EPYC).", "anneals by molecular dynamics, and relaxations with a learned potential, and not DFT (116 atoms): 104 s on one shared H100.", "relaxations with a learned potential, and not DFT, 2 runs (116 to 121 atoms): 1 to 17 s each on one shared H100.", "rev-vdW-DF2 relaxation of a slab in our DFT code, 9 runs (116 to 121 atoms): 104 to 501 s each on 16 vCPUs (AMD EPYC, Intel Xeon).", "rev-vdW-DF2 single point on a slab in our DFT code, with a search for lower electronic states, 4 runs (116 to 121 atoms): 54 to 609 s each on 16 vCPUs (AMD EPYC, Intel Xeon).", "a search for a fragment's poses with the learned potential PET-MAD (121 atoms): 596 s on 16 vCPUs (Intel Xeon).", "r²SCAN+rVV10 single point on a slab in our DFT code, with a search for lower electronic states, 2 runs (116 to 121 atoms): 153 to 711 s each on 16 vCPUs (AMD EPYC, Intel Xeon).", "optB88-vdW single point on a slab in our DFT code, with a search for lower electronic states, 2 runs (116 to 121 atoms): 55 to 109 s each on 16 vCPUs (Intel Xeon).", "RPBE single point on a slab in our DFT code, with a search for lower electronic states, 2 runs (116 to 121 atoms): 56 to 106 s each on 16 vCPUs (Intel Xeon).", "rev-vdW-DF2 force constants of an adsorbate by finite differences in our DFT code (121 atoms): 1,083 s on 16 vCPUs (Intel Xeon)."]}